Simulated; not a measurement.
{"material": "amorphous In₅₄Ga₃₇Hf₉ oxide", "nominal_atomic_percent": {"Ga": 14.54, "Hf": 3.54, "In": 21.22, "O": 60.71}, "how_its_cells_were_made": "The learned potential PET-MAD-S 1.6 cooled 6 melts of about 100 atoms (starting temperature 3100 to 4000 K) at 68 to 87 K/ps, with its pressure corrected to DFT's, to 45% of their starting temperature, and then to 300 K in a few ps. VASP, in r²SCAN+rVV10 without spin, then relaxed each glass's atoms and volume at 0 K. Springs kept the hot anions from pairing. So fast a quench leaves more disorder than a real glass has, and the composition may really crystallise or unmix.", "cell": "Number 3 of 6. One cell's values scatter about the glass's.", "atoms_in_the_cell": {"Ga": 15, "Hf": 4, "In": 21, "O": 62}, "structure": {"method": "A learned potential's quench, last relaxed in r²SCAN+rVV10 by our DFT code.", "cubic_cell_side_angstrom": 10.981, "positions_angstrom": {"Ga": [[8.01, 1.07, 8.35], [4.96, 0.74, 8.89], [3.28, 2.21, 3.49], [7.62, 4.9, 6.37], [9.17, 0.91, 1.64], [8.04, 6.95, 3.95], [10.7, 9.53, 0.05], [5.03, 8.94, 9.69], [0.99, 3.35, 1.54], [10.91, 6.13, 9.83], [2.77, 7.3, 0.12], [5.28, 4.97, 4.1], [6.81, 3.34, 1.3], [9.71, 7.16, 6.81], [4.11, 2.53, 0.03]], "Hf": [[9.76, 9.55, 3.93], [7.32, 9.26, 1.33], [7.36, 9.68, 6.31], [5.43, 8.41, 3.94]], "In": [[5.8, 1.78, 5.84], [4.98, 6.63, 7.13], [7.65, 7.21, 9.07], [4.1, 9.92, 6.34], [2.54, 4.35, 5.45], [6.27, 3.76, 8.84], [10.62, 3.48, 7.23], [9.6, 3.28, 10.43], [1.88, 8.56, 8.52], [10.68, 5.42, 4.13], [10.55, 10.4, 7.48], [2.2, 4.07, 9.32], [2.35, 9.8, 2.62], [9.48, 6.73, 1.3], [2.2, 1.49, 7.19], [0.37, 1.66, 4.49], [6.03, 6.13, 0.96], [1.57, 0.79, 10.62], [1.75, 8.13, 5.42], [5.59, 0.59, 2.77], [2.74, 5.99, 2.67]], "O": [[8.44, 2.55, 1.14], [9.33, 10.06, 5.77], [7.32, 0.71, 6.67], [6.2, 4.62, 2.47], [0.85, 5.04, 2.26], [0.1, 4.36, 9.09], [6.91, 5.8, 4.94], [3.12, 7.72, 7.05], [1.45, 1.99, 9.03], [8.98, 5.65, 2.98], [7.57, 0.09, 2.34], [9.04, 2.6, 8.56], [9.99, 5.15, 0.17], [10.84, 7.72, 0.04], [0.76, 9.42, 4.06], [10.92, 2.09, 0.59], [1.9, 3.79, 7.26], [2.49, 2.01, 5.18], [5.22, 2.31, 3.98], [3.5, 0.57, 2.62], [4.51, 6.64, 3.68], [3.24, 8.81, 10.13], [9.67, 6.79, 8.68], [8.03, 7.95, 7.13], [6.33, 9.65, 10.69], [6.5, 1.67, 9.28], [3.97, 6.07, 0.78], [3.42, 9.07, 4.4], [5.48, 7.26, 9.15], [8.66, 10.36, 8.37], [3.48, 4.15, 3.53], [5.25, 10.03, 8.19], [9.44, 5.21, 6.42], [9.2, 8.56, 2.27], [6.86, 4.47, 10.77], [2.16, 10.3, 7.08], [9.16, 10.45, 0.43], [3.75, 0.84, 10.28], [0.29, 8.27, 7.03], [2.45, 3.3, 0.38], [0.16, 3.66, 5.1], [4.29, 3.6, 9.47], [2.24, 7.85, 1.81], [0.05, 1.33, 6.58], [5.43, 9.53, 2.28], [6.77, 7.44, 2.52], [1.83, 6.4, 9.7], [6.83, 5.58, 7.92], [10.02, 0.54, 3.29], [7.71, 7.33, 0.17], [0.55, 10.05, 9.38], [4.31, 1.32, 7.25], [9.79, 7.37, 4.86], [1.48, 2.21, 2.84], [5.43, 2.15, 1.19], [6.85, 3.31, 6.77], [7.57, 8.8, 4.41], [1.08, 10.38, 1.05], [1.64, 6.17, 4.68], [5.6, 8.31, 6.06], [4.53, 4.95, 5.92], [5.66, 10.6, 5.01]]}}, "density": {"method": "The volume that VASP's r²SCAN+rVV10 gave after the learned potential's quench.", "known_error": "It was 4% from the measured density (root mean square) in 45 oxide glasses and dense films.", "g_per_cm3": 6.47}, "thermal_conductivity": {"method": "Calculated by the harmonic theory of Allen and Feldman, in r²SCAN+rVV10 without spin, by our plane-wave PAW DFT code. That relaxed the cell's atoms again at its volume, to 0.003 eV/Å, and found its force constants by perturbation theory, at 500 eV and Γ. They were interpolated to 4×4×4 wavevectors, with the long-ranged forces of the Born charges. A mode's diffusivity sums its couplings to the others by the heat flux, and we gave that sum's delta function a Gaussian's standard deviation of 1 meV, which is four spacings of the lower half of the modes. The modes have Bose–Einstein statistics, and the structure is frozen at every temperature. Anharmonicity, the long free paths of sound waves, any electrons' heat and a film's interfaces are left out.", "known_error": "It usually reads low, and it failed its check on films. For about 55 bulk oxide glasses at room temperature, it gave a median 0.8 of the measured value, and 0.65 to 1.1 for eight in ten. About a quarter of those were measured as diffusivities, which we multiplied by our own heat capacities. For 19 oxide and nitride films the median was 0.8 too, but that range was 0.5 to 1.6, and it predicted the changes between one laboratory's films no better than assuming none. In–Zn and In–Ga–Zn oxides read 0.45 to 0.75, and no oxide of Hf or Zr could be checked. Other temperatures are nearly unchecked, and the cold values can be much lower still, as Si₃N₄'s was at 100 K.", "at_300_k_w_per_m_k": 0.763, "along_x_y_and_z_at_300_k_w_per_m_k": [0.781, 0.742, 0.765], "by_temperature_w_per_m_k": {"100 K": 0.425, "150 K": 0.559, "200 K": 0.652, "250 K": 0.717, "300 K": 0.763, "400 K": 0.818, "500 K": 0.848, "600 K": 0.866}}, "dielectric_response": {"method": "Perturbation theory in r²SCAN+rVV10 by our DFT code, on a shifted 2×2×2 mesh, with the ions' part from the harmonic modes at Γ. One soft mode can dominate that part in a cell.", "known_error": "These weren't themselves checked against measurements. In 356 oxide cells both constants were a median 2% above those of a method in VASP, whose static constant erred by about 25% against measured oxides. That one was 1.6 to 1.8 times too high for five of nine films with much La or Zr, and only 0.4 to 0.6 of the four highest measured constants, those of Nb₂O₅, SrTa₂O₆, LaLuO₃ and a bismuth borate.", "electronic_dielectric_constant": 4.07, "static_dielectric_constant": 14.9, "mean_born_charges_e": {"Ga": 2.93, "Hf": 4.74, "In": 3.24, "O": -2.11}}, "run_times": ["r²SCAN+rVV10 relaxation, perturbation theory with a field and Allen–Feldman sums in our DFT code (102 atoms): 752 s on 16 vCPUs (AMD EPYC)."]}